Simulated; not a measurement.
{"film": "amorphous Sn–Zn oxide (Sn:Zn = 1:1)", "defect": "an oxygen vacancy", "series": "Oxygen vacancies in amorphous Sn–Zn oxide (Sn:Zn = 1:1), from site to site", "method": "Plane-wave PAW DFT in our DFT code, at the one k-point (¼, ¼, ¼) and at the film's own fixed lattice. r²SCAN found the structures, with the middle of a smooth cutoff at 330 eV in the searches and then at 540 eV. HSE06, DD-PBE0 and HISS are single points at those structures, at 510 eV. DD-PBE0 has 1/ε∞ = 0.263 of exact exchange, by the film's calculated ε∞, and HISS is a double range-separated hybrid. An even number of electrons was relaxed without spin, and then tested for a lower magnetic state in r²SCAN, but in the hybrids only at saddles with a narrow gap. \"HSE06, relaxed\" is no single point, but has each structure converged again in HSE06. At each charge DFT relaxed starting structures about the site, and for a full shell that stayed there a learned potential proposed more. The lowest form at the site was taken, which needn't be the lowest in the cell. Where hops were searched, it then settled, step by step, into any lower minimum that it reaches with its electrons kept, either over less than 0.2 eV or, if that minimum is no hop away, by a way no higher than its lowest hop. Values are for the settled form unless they say otherwise. A vacancy lies at that O site of the perfect film which is left over when all O are matched to those by the least movement, so it can move while trapped electrons stay on some of the same metals. An ionised one often settles at another site, and its main level then includes that move. Annealing, which wasn't done, would let an ionised one find lower sites and the glass close up further about it, and so raise its levels. Where no other start held two electrons, some moved metals or an O by 1 to 3 Å to make room for them, and how fast such a form arises is unknown. A formation energy has the Fermi level at the conduction edge, counts O from ½O₂ and H from ½H₂ at rest, and has Kumagai and Oba's correction for a charge's images. A level (q/q′) is the Fermi level at which those charges tie. Levels are counted from the same method's conduction edge in the perfect cell, with its atoms at rest, so a negative one is in the gap and a positive one in the band. That edge is at Γ, from a 2×2×2 mesh. Electrons that spread over more than a quarter of the atoms are the band's, and give no value. Atoms' shares and charges, lengths and harmonic wavenumbers are r²SCAN's. A free energy adds the ideal gas and three modes for each atom that comes or goes, and no other change in the film's vibrations or edges. To see whether the glass itself had relaxed, each full shell's form was undone, with any missing O put back in the best of up to 25 holes. A form one hop away wasn't, and may include such a gain. It's the end of one of the lowest few hops, and others may end lower. A metal counts as bonded to O and to H within 2.6 and 2.35 Å for Sn and 2.5 and 2.25 Å for Zn. A bond to O is broken or made if it passes that by 0.15 Å on both sides. Coordinates are in Å from the O, the vacant site, the H or the middle of two H.", "film's_making": "The film is modelled by 6 cubic and periodic cells of 155 atoms, with no surface and no hydrogen of their own. They're fully oxidised (Sn at +4, Zn at +2), so no cation dopes them, and they have no carriers. A learned potential cooled each from a melt, at 30 K/ps from 1,900 to 700 K, at no pressure. Its cations began mixed at random, and cells so small can't show whether they would separate. r²SCAN relaxed the cells to zero pressure, though a cube keeps a shear stress, mostly of 1 to 2 GPa, and aged them: it put a vacancy (neutral, and +2) or a proton at each O, or a hydride beside each metal atom, relaxed, undid that and relaxed again, and kept forms that were over 0.04 eV lower with no O–O or metal–metal bond. A wider search can still find lower ones. A sputtered or ALD film isn't made so, and its structure may differ.", "known_errors": "A random sample of defects was repeated, across some tens of amorphous oxides of In or Sn with various other cations. At the same structures, 34 r²SCAN levels differed in VASP by 0.03 eV, and 70 formation energies by 0.05 (root mean squares; 2 and 4% of the gap). From each method's conduction edge, 136 levels lay on average 0.53 eV higher in r²SCAN than in the RPA with G₀W₀'s edge, and 0.38 higher in HSE06 (20 and 14% of G₀W₀'s gap). DD-PBE0's and HISS's differed from the RPA's by 2 and 4% of it (root mean squares), though their gaps are 19 and 23% wider. None of those was a one-electron level, or that of a hydroxyl's own search. The following tests are of the same methods in amorphous In–Ga–Zn oxides, and not in this film. At 34 sites r²SCAN's search was repeated with twice the effort and another seed. Of their 60 forms, 49 kept their energy within 0.05 eV. Seven came out lower, by up to 0.4 eV (about 30% of r²SCAN's gap), and four higher, by up to 0.75. Forms in five compositions were relaxed again in cells eight times as large, in r²SCAN at the lower cutoff and with no new search. Some bare vacancies then gave their electrons to the band, and fell by 0.4 to 1.5 eV (30% of r²SCAN's gap or more), so the small cell can hold forms that a film wouldn't. They were all three neutral ones whose filled level lay within 0.3 eV of the conduction edge, three of 13 from there to 0.7, and seven of nine at +1 within 0.6, but none of 13 deeper forms. With electrons kept at the defect, 39 levels moved by 0.05 eV (root mean square; 4% of that gap), and 81 formation energies by 0.06, but 20 others, in which more than five atoms move over 0.5 Å, by 0.18 (15%). Where the ionised vacancy barely stays at its site, how far it settles depends on the search. ", "lab_check": "Nothing that this method gives for defects in this film has been checked against measurements. Against six measured amorphous oxides with Sn or Mg, HSE06's gaps were on average 31% too narrow, and HISS's and DD-PBE0's 12 and 15% off (root mean squares). What follows is of the same method in oxides of In, Ga and Zn alone. We found no measured thermodynamic level or formation energy of this defect in an amorphous film, so those and their trends with composition are unchecked. In crystalline ZnO, each method makes the vacancy deep, with no stable +1 charge, as is observed. Its filled level's depth there was 32% (1.0 eV) less than its absorption peak's energy in HSE06, which misses our bar of 0.8 eV, and 9 to 11% less in DD-PBE0 and HISS. With no bar set, 53 neutral vacancies' filled levels in amorphous InGaZnO₄ were compared with the mean optical depths of states in two sorts of transistor, which were put down to vacancies only by comparison with DFT. On average HSE06's were 17 and 31% too shallow, DD-PBE0's 36 and 13% too deep, and HISS's within 15%. HSE06's gap of amorphous InGaZnO₄ is 21% under measured ones, and DD-PBE0's and HISS's are 8 to 9% over.", "cell": {"atoms": "Sn31 Zn31 O93", "side_Å": 12.45, "film's_density_g/cm³": 6.2}, "site": "cell 3, site 106 (Sn2Zn), an O that was chosen at random, apart from its cell's others", "that_O_in_the_perfect_film": {"its_metals_(and_how_many_O_each_has)": "Zn at 1.88 Å (4 O), Sn at 2.00 Å (5 O), Sn at 2.03 Å (6 O)", "Bader_charge_e": -1.29, "electron's_potential_energy_over_the_mean_at_O_eV": -0.54, "atoms_within_3.5_Å_xyz": "O 0.00 0.00 0.00; Zn 0.40 1.06 1.51; Sn 0.43 -1.95 0.03; Sn -1.24 1.00 -1.26; O -1.46 2.05 0.59; O -1.47 -2.46 -0.40; O -1.10 -0.53 -2.67; O 2.41 -1.68 0.13; O 1.76 -0.11 2.45; O 1.87 0.45 -2.34; O 0.05 2.63 -1.68; O 0.70 -2.42 -1.97; O 0.14 -2.62 1.89; O -3.20 0.46 -0.87; Zn 0.76 -0.71 -3.25"}, "cell's_gap_eV": {"r²SCAN": 1.31, "HSE06": 2.4, "DD-PBE0": 3.23, "HISS": 3.36, "HSE06, relaxed": 2.47}, "calculated_static_permittivity_in_the_correction": 13.5, "charges": [{"charge": "+2", "starting_structures": "28, of which 10 went to another place or bonding", "film's_change": {"furthest_move": "O by 1.50 Å", "move_over_0.5_Å": "3 O and 5 Zn", "bonds_broken": "2 Sn–O and 5 Zn–O", "bonds_made": "1 Sn–O and 8 Zn–O"}, "atoms_within_3.5_Å_xyz": "O 0.71 -0.48 1.45; Sn 0.59 -2.11 0.22; Zn 1.42 1.27 1.26; Sn -1.42 1.17 -1.39; O -1.44 2.02 0.47; O -1.36 -2.15 -0.29; O -0.95 -0.40 -2.52; O 1.79 0.43 -2.46; O 0.79 -2.48 -1.77; O -0.01 2.64 -1.83; O 2.60 -1.90 0.08; Zn 2.91 -0.84 -1.52; O -3.29 0.54 -0.89", "formation_energy_eV": {"r²SCAN": 3.13, "HSE06": 3.33, "DD-PBE0": 4.09, "HISS": 4.57, "HSE06, relaxed": 3.42}, "of_which_the_images'_correction_in_r²SCAN_eV": 0.36, "a_lower_form_one_hop_away": {"hop": "the vacancy moves", "barrier_in_r²SCAN_eV": 0.75, "formation_energy_eV": {"r²SCAN": 2.27, "HSE06": 2.42, "DD-PBE0": 3.18, "HISS": 3.59, "HSE06, relaxed": 2.51}}}, {"charge": "+1", "starting_structures": "4, of which 1 gave electrons to the conduction band", "trapped_electrons": {"of_the_highest_filled_level": "Sn with 5 O has 26% (and gains 0.51 e)"}, "film's_change": {"furthest_move": "O by 1.46 Å", "move_over_0.5_Å": "2 O and 2 Zn", "bonds_broken": "2 Sn–O and 3 Zn–O", "bonds_made": "1 Sn–O and 4 Zn–O"}, "trapped_electrons'_Kohn–Sham_level_eV": {"r²SCAN": -0.39, "HSE06": -0.88, "DD-PBE0": -1.62, "HISS": -1.41, "HSE06, relaxed": -1.0}, "formation_energy_eV": {"r²SCAN": 3.44, "HSE06": 3.51, "DD-PBE0": 3.93, "HISS": 4.44, "HSE06, relaxed": 3.57}, "of_which_the_images'_correction_in_r²SCAN_eV": 0.11}, {"charge": "0", "starting_structures": "30", "trapped_electrons": {"of_the_highest_filled_level": "Sn with 5 O has 22% (and gains 0.85 e), Sn with 5 O has 8% (and gains 0.29 e)", "closest_of_those_metals": "Sn–Sn at 3.16 Å, against 3.63 in the perfect film"}, "film's_change": {"furthest_move": "O by 1.21 Å", "move_over_0.5_Å": "2 O and 1 Zn", "bonds_broken": "2 Sn–O and 2 Zn–O", "bonds_made": "1 Sn–O and 2 Zn–O"}, "atoms_within_3.5_Å_xyz": "Sn 0.40 -1.61 0.09; O 0.91 -0.27 1.61; Sn -1.11 0.81 -1.28; Zn 0.18 1.42 1.42; O -1.48 2.02 0.68; O -1.46 -2.28 -0.44; O 2.44 -1.76 0.01; O 1.81 0.44 -2.44; O 0.09 2.67 -1.55; O 0.70 -2.30 -2.00; O -1.12 -0.57 -3.00; O 0.11 -2.73 1.80; O -3.20 0.43 -0.89", "trapped_electrons'_Kohn–Sham_level_eV": {"r²SCAN": -0.73, "HSE06": -1.34, "DD-PBE0": -2.09, "HISS": -1.91, "HSE06, relaxed": -1.39}, "formation_energy_eV": {"r²SCAN": 3.28, "HSE06": 3.1, "DD-PBE0": 3.15, "HISS": 3.62, "HSE06, relaxed": 3.1}, "a_lower_form_one_hop_away": {"hop": "the vacancy moves", "barrier_in_r²SCAN_eV": 1.6, "formation_energy_eV": {"r²SCAN": 3.08, "HSE06": 2.87, "DD-PBE0": 2.91, "HISS": 3.3, "HSE06, relaxed": 2.86}}}], "level_(+2/0)_from_the_conduction_edge_eV": {"r²SCAN": 0.08, "HSE06": -0.11, "DD-PBE0": -0.47, "HISS": -0.47, "HSE06, relaxed": -0.16}, "that_level_with_the_lower_forms_one_hop_away_eV": {"r²SCAN": 0.4, "HSE06": 0.22, "DD-PBE0": -0.13, "HISS": -0.15, "HSE06, relaxed": 0.18}, "stable_charge_at_the_conduction_edge,_before_any_hop": {"r²SCAN": "+2", "HSE06": "0", "DD-PBE0": "0", "HISS": "0", "HSE06, relaxed": "0"}, "those_methods_agree_on_it": false, "levels_with_every_charge_at_the_chosen_site_eV": {"(+2/+1)": {"r²SCAN": 0.31, "HSE06": 0.18, "DD-PBE0": -0.16, "HISS": -0.13, "HSE06, relaxed": 0.15}, "(+1/0)": {"r²SCAN": -0.16, "HSE06": -0.41, "DD-PBE0": -0.78, "HISS": -0.82, "HSE06, relaxed": -0.46}}, "correlation_energy_U_there,_the_second_electron's_level_less_the_first's_eV": {"r²SCAN": -0.46, "HSE06": -0.6, "DD-PBE0": -0.61, "HISS": -0.69, "HSE06, relaxed": -0.61}, "notes": ["At charge +1, in r²SCAN, the highest filled level lies over the conduction edge or within 0.6 eV of it, so in a larger cell the band may take its electrons.", "In HSE06 and relaxed HSE06, the other charge is the stable one after that hop."], "note_on_the_runs": "A run of rough relaxations has up to four, with the time of all and the steps of the longest.", "run_times": ["rough r²SCAN relaxations of a search, in our DFT code, 35 runs (154 to 155 atoms): 86 to 1,257 s each on 4 vCPUs (AMD EPYC, Intel Xeon).", "relaxations with a learned potential, and not DFT, 2 runs (154 atoms): 6 to 7 s each on one shared H100.", "r²SCAN relaxation and single point, in our DFT code, 5 runs (154 to 155 atoms): 402 to 630 s each on 8 vCPUs (AMD EPYC, Intel Xeon).", "single points in HSE06, DD-PBE0, HISS, with the search for lower states, in our DFT code, 2 runs (154 atoms): 745 to 907 s each on 16 vCPUs (AMD EPYC).", "HSE06 relaxation and single point, in our DFT code, 3 runs (154 atoms): 673 to 2,090 s each on 16 vCPUs (AMD EPYC, Intel Xeon).", "single points in HSE06, DD-PBE0, HISS, with the search for lower states, in our DFT code, 2 runs (154 to 155 atoms): 50 to 133 s each on one H100.", "the molecule O₂ in each method, in our DFT code (2 atoms): 215 s on 8 vCPUs (AMD EPYC).", "r²SCAN force constants by finite differences, in our DFT code (155 atoms): 367 s on 8 vCPUs (Intel Xeon).", "HSE06 relaxation and single point, in our DFT code (155 atoms): 36 s on one H100.", "single points in r²SCAN, HSE06, DD-PBE0, HISS, with the search for lower states, in our DFT code (155 atoms): 1,880 s on 32 vCPUs (AMD EPYC).", "single points in HSE06, with the search for lower states, in our DFT code (155 atoms): 1,875 s on 32 vCPUs (Intel Xeon)."]}